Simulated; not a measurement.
{"formula": "Cs2TlSbF6", "space_group": "R3", "property": "electric field gradients and quadrupole couplings", "method": {"name": "r²SCAN", "program": "dft", "known_error": "In our tests on 74 crystals, 83 quadrupole couplings of various elements lay typically 10% from the measured ones, and within 25% four times in five, though small ones can be far off."}, "notes": ["The gradients are for atoms at rest. Vzz is the tensor's principal value of largest size. A coupling is the size of eQVzz/h, for the isotope's tabulated quadrupole moment Q (Stone, IAEA, INDC(NDS)-0833, 2021). A site's number counts its element's sites in the structure's order.", "Spin–orbit coupling is left out, which can move the gradients at and beside Tl and Sb. In our tests it moved some heavy elements' by next to nothing, and Bi's in Bi₂Se₃ by over half.", "We haven't compared a gradient at Tl with measurement, so the known error doesn't cover it.", "The remaining notes are on the crystal's structure and ground state.", "Without spin–orbit coupling, the gap in r²SCAN of a halide of Tl or Pb is typically about 10% too narrow.", "With spin–orbit coupling a gap in r²SCAN is usually too narrow, so it needn't be nearer the real one than the gap without."], "values": {"sites": {"Cs1": {"Vzz_1e21_V_per_m2": -1.78, "asymmetry": 0.0, "isotope": "133Cs", "quadrupole_coupling_size_MHz": 0.148, "highest_NQR_line_MHz": 0.032}, "Cs2": {"Vzz_1e21_V_per_m2": 2.84, "asymmetry": 0.0, "isotope": "133Cs", "quadrupole_coupling_size_MHz": 0.235, "highest_NQR_line_MHz": 0.05}, "Tl": {"Vzz_1e21_V_per_m2": -10.5, "asymmetry": 0.0}, "Sb": {"Vzz_1e21_V_per_m2": -26.8, "asymmetry": 0.0, "Vzz_axis": "along c", "isotope": "121Sb", "quadrupole_coupling_size_MHz": 352, "highest_NQR_line_MHz": 105}, "F1": {"Vzz_1e21_V_per_m2": 4.72, "asymmetry": 0.19}, "F2": {"Vzz_1e21_V_per_m2": 10.4, "asymmetry": 0.05}}}, "structure": {"cell": {"a": 6.992, "c": 15.861}, "sites": [["Cs", "3a", 0, 0, 0], ["Cs", "3a", 0, 0, 0.4967], ["Tl", "3a", 0, 0, 0.2433], ["Sb", "3a", 0, 0, 0.7585], ["F", "9b", 0.1033, 0.3609, 0.8086], ["F", "9b", 0.1542, 0.7346, 0.3439]], "relaxed_in": "r²SCAN", "starting_structure": "a calculated one from the Alexandria database"}, "ground_state": {"method": "r²SCAN", "program": "dft", "energy_above_hull_meV_per_atom": 55, "magnetic_order": "none"}, "notes_on_the_results": {"notes": ["By Löwdin's projections, Sb's p orbital along the axis of Vzz holds 0.62 electrons, and the two across it 0.45 each on average. These counts move charge from anions to cations, so they compare only between sites with like neighbours, and to about 0.03 electron. In our tests an imbalance of under 0.2 electron followed the gradient poorly."]}, "run_times": {"this_property": ["r²SCAN single point with electric field gradients (10 atoms, 162 k-points): 22 s on 4 vCPUs (Intel Xeon).", "r²SCAN single point (10 atoms, 162 k-points): 36 s on 4 vCPUs (Intel Xeon).", "Together these used 3.9 vCPU-minutes."]}}